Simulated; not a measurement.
{"formula": "PtPb", "space_group": "P6_3/mmc", "property": "relaxed structure and ground state", "method": {"name": "r²SCAN", "program": "dft", "spin_orbit_shift_from": {"band gap": "r²SCAN+SOC", "formation energy": "r²SCAN+SOC"}, "in_general": "The crystal is relaxed with density functional theory in a plane-wave PAW code, using r²SCAN, a meta-GGA functional, with spin. DFT starts from a learned potential's guess (PET-MAD or PET-OMat) where that lies near the starting structure, and from the starting structure too where the guess goes far. A few collinear magnetic orders are tried wherever a moment survives, and the relaxation keeps the starting symmetry unless such an order lowers it. All this is at 0 K, for perfectly ordered crystals, without zero-point energy, spin–orbit coupling, a Hubbard U or long-range dispersion forces."}, "values": {"volume_Å3_per_atom": 22.32, "density_g_per_cm3": 14.97, "formation_energy_eV_per_atom": -0.307, "cohesive_energy_eV_per_atom": 4.56, "band_gap_eV": 0.0, "formation_energy_with_spin_orbit_eV_per_atom": -0.226, "band_gap_with_spin_orbit_eV": 0.0, "magnetic_order": "none"}, "structure": {"cell": {"a": 4.32, "c": 5.522}, "sites": [["Pt", "2a", 0, 0, 0], ["Pb", "2c", "1/3", "2/3", 0.25]], "relaxed_in": "r²SCAN", "starting_structure": "a calculated one from the Materials Project", "before_relaxation": {"space_group": "P6_3/mmc", "cell": {"a": 4.327, "c": 5.525}, "sites": [["Pt", "2a", 0, 0, 0], ["Pb", "2c", "1/3", "2/3", 0.25]]}}, "notes_on_the_results": {"notes": ["Relaxed PtPb: space group P6_3/mmc, 4 atoms in the primitive cell, 22.32 Å³ per atom, 14.97 g/cm³", "Neighbours: Pt has 2 Pt at 2.76 Å and 6 Pb at 2.85 Å. Pb has 6 Pt at 2.85 Å. The shortest Pb–Pb distance is 3.72 Å.", "Formation energy: −0.307 eV per atom, from fcc Pt (space group Fm-3m) and fcc Pb (space group Fm-3m).", "Magnetism: no moments. No lower state came from starting with parallel spins.", "Band gap (r²SCAN): none, so it is a metal. The density of states at the Fermi level, averaged over about 0.1 eV, is 0.48 per eV per atom.", "In r²SCAN it is a metal with spin–orbit coupling and without it. The coupling raises the density of states at the Fermi level by 0.01 per eV per atom, to 0.49.", "In r²SCAN the coupling raises the formation energy by 0.081 eV per atom, to −0.226."]}, "run_times": {"this_calculation": ["r²SCAN single point, 4 runs (4 atoms): from 4 s (448 k-points, spin-polarised, light settings) to 6 s (448 k-points, light settings) on 4 vCPUs, summing to 19 s.", "r²SCAN relaxation, 2 runs (4 atoms, 4 steps): 5 s (567 k-points) and 9 s (2,700 k-points) on 4 vCPUs (AMD EPYC).", "r²SCAN single point with band energies (4 atoms, 567 k-points, bands at 201 k-points): 12 s on 4 vCPUs (Intel Xeon Platinum 8259CL).", "r²SCAN single point with density of states (4 atoms, 1,859 k-points): 7 s on 4 vCPUs (AMD EPYC 9R45).", "r²SCAN+SOC single point with density of states (4 atoms, 1,859 k-points): 14 s on 16 vCPUs (AMD EPYC).", "Together these used 7.2 vCPU-minutes."]}}